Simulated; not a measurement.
{"formula": "La2ZrPt3Si4", "space_group": "P-4m2", "property": "electric field gradients and quadrupole couplings", "method": {"name": "r²SCAN", "program": "dft", "known_error": "These runs use's own PAW data, which differ from the ground state's."}, "notes": ["The gradients are for atoms at rest. Vzz is the tensor's principal value of largest size. A coupling is the size of eQVzz/h, for the isotope's tabulated quadrupole moment Q (Stone, IAEA, INDC(NDS)-0833, 2021). A site's number counts its element's sites in the structure's order.", "Spin–orbit coupling is left out, which can move the gradients at and beside Pt. In our tests it moved some heavy elements' by next to nothing, and Bi's in Bi₂Se₃ by over half."], "caution": "Some of these results are doubtful; see the notes after them.", "structure": {"cell": {"a": 4.277, "c": 10.554}, "sites": [["La", "2g", 0, 0.5, 0.265], ["Zr", "1a", 0, 0, 0], ["Pt", "1b", 0.5, 0.5, 0], ["Pt", "2g", 0, 0.5, 0.6119], ["Si", "1c", 0.5, 0.5, 0.5], ["Si", "1d", 0, 0, 0.5], ["Si", "2g", 0, 0.5, 0.8485]], "relaxed_in": "r²SCAN", "starting_structure": "a calculated one from the Alexandria database"}, "values": {"sites": {"La": {"Vzz_1e21_V_per_m2": 4.44, "asymmetry": 0.61, "isotope": "139La", "quadrupole_coupling_size_MHz": 22.1, "highest_NQR_line_MHz": 4.56}, "Zr": {"Vzz_1e21_V_per_m2": 1.76, "asymmetry": 0.0, "isotope": "91Zr", "quadrupole_coupling_size_MHz": 7.48, "highest_NQR_line_MHz": 2.24}, "Pt1": {"Vzz_1e21_V_per_m2": 12.9, "asymmetry": 0.0, "Vzz_axis": "along c"}, "Pt2": {"Vzz_1e21_V_per_m2": 5.62, "asymmetry": 0.14, "Vzz_axis": "at right angles to c"}, "Si1": {"Vzz_1e21_V_per_m2": -2.87, "asymmetry": 0.0}, "Si2": {"Vzz_1e21_V_per_m2": -3.07, "asymmetry": 0.0}, "Si3": {"Vzz_1e21_V_per_m2": -4.53, "asymmetry": 0.68}}}, "ground_state": {"method": "r²SCAN", "program": "dft", "energy_above_hull_meV_per_atom": 62, "magnetic_order": "none"}, "notes_on_the_results": {"notes": ["By Löwdin's projections in the DFT code, Pt1's d orbitals hold 8.91 electrons, and dxy + dx²−y² − (dxz + dyz)/2 − dz² is −0.01, with z along the axis of Vzz; Pt2's d orbitals hold 8.91 electrons, and dxy + dx²−y² − (dxz + dyz)/2 − dz² is +0.04, with z along the axis of Vzz. These counts move charge from anions to cations, so they compare only between sites with like neighbours, and to about 0.03 electron. A positive imbalance makes Vzz more positive, but uneven p orbitals, which aren't counted, often outweigh it.", "The gradient at Pt1 and Pt2 is what is left of large parts that cancel.", "At La, Zr, Si1, Si2 and Si3, a coarser mesh of k-points may change the gradient by up to a quarter, or by 0.04 × 10²¹ V/m² where it is small.", "We haven't compared a gradient at Pt1 and Pt2 with measurement, so the known error doesn't cover it."]}, "run_times": {"this_property": ["r²SCAN single point with electric field gradients (10 atoms, 2,000 k-points): 3.8 min on 4 vCPUs (Intel Xeon).", "r²SCAN single point with electric field gradients on a coarser k-mesh as a check (10 atoms, 968 k-points): 92 s on 4 vCPUs (Intel Xeon).", "r²SCAN single point (10 atoms, 432 k-points): 27 s on 4 vCPUs (AMD EPYC).", "Together these used 23 vCPU-minutes."]}}